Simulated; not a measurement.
{"formula": "LiClO4·3H2O", "space_group": "P6_3mc", "property": "electronic permittivity and Born charges", "method": {"name": "HSE06 perturbation theory, with the ions held, on the structure from r²SCAN+rVV10", "program": "dft", "known_error": "In our tests of HSE06 on 19 crystals without moments, the electronic permittivity was typically 2% from the measured one, and at worst 35% too low, but no tested crystal was molecular or hydrogen-bonded."}, "notes": ["The indices and the reflectance, at normal incidence, hold well below the gap and above the vibrations, and the polarisability is by Clausius and Mossotti's relation. A single permittivity is a mean over directions, and the single index and the reflectance follow from the mean electronic permittivity. The principal indices are listed lowest first, and the birefringence is their spread.", "Tensors have x along a and y in the plane of a and b, and a Born tensor is that of the atom at its site's listed position, with a row for each direction of the field. An element's sites are numbered in the structure's order.", "The structure's stability wasn't tested in HSE06.", "The remaining notes are on the crystal's structure and ground state.", "The gap in r²SCAN+rVV10 is typically 20 to 30% too narrow, by our tests."], "structure": {"cell": {"a": 7.566, "c": 5.254}, "sites": [["Li", "2a", 0, 0, 0], ["H", "12d", 0.0653, 0.3345, 0.2561], ["Cl", "2b", "1/3", "2/3", 0.7268], ["O", "2b", "1/3", "2/3", 0.4525], ["O", "6c", 0.1227, 0.8773, 0.2499], ["O", "6c", 0.4375, 0.5625, 0.8218]], "relaxed_in": "r²SCAN+rVV10", "starting_structure": "a measured one from the Crystallography Open Database"}, "values": {"electronic_permittivity": 2.22, "refractive_index": 1.49, "principal_refractive_indices": [1.458, 1.506, 1.506], "birefringence": 0.048, "reflectance_below_the_gap": 0.039, "electronic_polarisability_Å3_per_formula_unit": 9.0, "electronic_permittivity_tensor": [[2.27, 0, 0], [0, 2.27, 0], [0, 0, 2.13]], "born_charges_e": [{"site": "Li", "mean": 1.06, "tensor": [[1.05, 0, 0], [0, 1.05, 0], [0, 0, 1.09]]}, {"site": "H", "mean": 0.53, "tensor": [[0.78, -0.13, -0.06], [-0.05, 0.36, 0], [0.03, 0.03, 0.45]]}, {"site": "Cl", "mean": 3.48, "tensor": [[3.54, 0, 0], [0, 3.54, 0], [0, 0, 3.37]]}, {"site": "O1", "mean": -1.13, "tensor": [[-0.78, 0, 0], [0, -0.78, 0], [0, 0, -1.83]]}, {"site": "O2", "mean": -0.94, "tensor": [[-0.87, -0.13, 0.01], [-0.13, -1.02, -0.01], [-0.03, 0.02, -0.93]]}, {"site": "O3", "mean": -1.25, "tensor": [[-1.75, 0.5, -0.31], [0.5, -1.17, 0.18], [-0.28, 0.16, -0.84]]}]}, "measured": ["The measured refractive index is 1.447, for light polarised along c, on a powder (Swanson et al., NBS Circular 539, 1959).", "The measured refractive index is 1.482, for light polarised in the basal plane, on a powder (Swanson et al., NBS Circular 539, 1959).", "An index that is measured with visible or near-infrared light lies above its long-wavelength limit, and the more so the nearer the light is to the gap.", "Measured: refractive index 1.4384 (hexagonal, single crystal, at 589 nm, along c, 298 K).", "Measured: refractive index 1.4832 (hexagonal, single crystal, at 589 nm, in the basal plane, 298 K)."], "ground_state": {"method": "r²SCAN+rVV10", "program": "dft", "energy_above_hull_meV_per_atom": 9, "magnetic_order": "none"}, "notes_on_the_results": {"notes": ["The remaining notes are on the crystal's structure and ground state.", "Its volume ends 7% smaller than in the measured structure from which it began. The calculation leaves out thermal and zero-point expansion."]}, "run_times": {"this_property": ["HSE06 single point (30 atoms, 12 k-points): 10 s on 16 vCPUs (AMD EPYC).", "HSE06 DFPT permittivity and Born charges with their ground state (30 atoms, 12 k-points, further k-points of its own for the field's response): 47 s on 16 vCPUs (AMD EPYC).", "Together these used 15 vCPU-minutes."]}}